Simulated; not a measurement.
{"fragment": "BH2F", "formula": "BH2F", "face": "Mo(110)", "about": "Part of a network of reactions for the thermal atomic layer deposition of Mo on itself. The slab was cut from the crystal at rev-vdW-DF2's lattice (a = 3.149 Å), and is 6.7 Å thick, with its lowest 50% of atoms held. In rev-vdW-DF2's tests of this slab with Cl, CO and an adatom, a finer k-mesh than the energies' moved an energy of adsorption by up to 0.03 eV (1.5%), a wider cell (where the site was the same) by 0.02 eV (0.8%), and more held layers by 0.02 eV (0.9%), where the percentages are of those energies' mean size. ", "method": "Plane-wave PAW DFT. rev-vdW-DF2 made the structures and vibrations, from starts that learned potentials proposed, and r²SCAN+rVV10, optB88-vdW and RPBE are single points on those structures. optB88-vdW is close kin to rev-vdW-DF2, so their agreement shows little, and RPBE has no dispersion, so it binds large fragments too weakly. A star marks what is adsorbed. Each fragment is alone in its cell on a clean face, where a film that grows is crowded and rough. Energies are electronic, with no zero-point energy unless they say so. The slab is Mo64, with its lowest 32 atoms held, in a cell of 1.12 nm² by 22.5 Å, with a dipole correction. Its k-mesh is 2×2 shifted for structures and 3×3 for energies, which are extrapolated from a Gaussian smearing of 0.2 eV. Each energy had a search for lower electronic states. rev-vdW-DF2's also tested for a magnet, and the other methods have spin only where it found one. Free molecules and solids were relaxed in rev-vdW-DF2 too, in cells and meshes of their own, and each method has one cutoff for them and the slab. Atoms count as bonded within 1.22 times the sum of their covalent radii plus 0.1 Å, and hollows of different stacking aren't told apart. Wavenumbers are with the slab held still, so by the reduced mass the stretch of a bond to one of its atoms is too low, by up to about half where that atom is much the lighter.", "search": "The learned potential PET-MAD relaxed 40 starts, which were made by docking it at random sites. It then tried 16 changes to the lowest. Another learned potential relaxed 96 more starts. DFT relaxed 4 of the proposed structures.", "known_errors": ["Against 9 binding energies of H, O and small molecules on Ru, Rh and Ir, derived from measurements, the mean absolute error was 0.33 eV (29% of the mean size) in rev-vdW-DF2, 0.49 (43%) in r²SCAN+rVV10, 0.33 (29%) in optB88-vdW and 0.29 (25%) in RPBE. In rev-vdW-DF2, all of them were too strong. RPBE's error is mostly that of NH₃ and two alkanes, which it binds too weakly or not at all. In rev-vdW-DF2, 7 differences between them of over 0.2 eV (0.61 on average) were 25% off, and 100% had the right sign. So rev-vdW-DF2 missed our pass mark (0.2 eV and 25%, with differences under 50% off and 85% right in sign). Trends between faces are barely tested. No measured case had a halogen, a precursor or a large ligand, or was on Mo or a compound.", "A random 75 early fragments were searched again, about three times as hard and from another seed. In rev-vdW-DF2 that found a state over 0.1 eV lower (3% of a mean formation energy) in 6 of them, by at most 0.8 eV. The larger ones among them had had about 50 to 65 starts on PET-MAD, where later ones have 112."], "first_starts_that_became_something_else_on_PET-MAD": {"BF* + 2 H*": 7, "BHF* + H*": 1}, "adsorption_energy_eV": {"reaction": "BH2F(g) → BH2F*", "rev-vdW-DF2": -2.05, "r²SCAN+rVV10": -2.3, "optB88-vdW": -1.94, "RPBE": -1.48, "range": "0.82 eV, 42% of their mean size (0.36 eV without RPBE)", "signs": "agree"}, "formation_energy_eV": {"reaction": "BH3(g) + HF(g) → BH2F* + H2(g)", "rev-vdW-DF2": -3.48, "r²SCAN+rVV10": -3.72, "optB88-vdW": -3.39, "RPBE": -2.79, "range": "0.93 eV, 28% of their mean size (0.33 eV without RPBE)", "signs": "agree"}, "desorption": {"about": "Whole, by detailed balance with an ideal gas, assuming that every collision sticks with no barrier, on 15 sites a nm². It may react sooner. The adsorbate's atoms vibrate harmonically on a rigid slab, with imaginary modes and those under 50 cm⁻¹ raised to that, which understates the entropy of what is loosely bound.", "°C": [200, 300, 400], "rev-vdW-DF2_zero_point_change_on_adsorbing_eV": 0.02, "free_energy_of_adsorption_at_10_Pa_eV": {"rev-vdW-DF2": [-0.83, -0.57, -0.32], "r²SCAN+rVV10": [-1.07, -0.81, -0.56], "optB88-vdW": [-0.72, -0.46, -0.21], "RPBE": [-0.25, 0.0, 0.25]}, "log10_rate_constant_per_s": {"rev-vdW-DF2": [-4.6, -0.9, 1.7], "r²SCAN+rVV10": [-7.2, -3.1, -0.1], "optB88-vdW": [-3.5, 0.1, 2.5], "RPBE": [1.4, 4.1, 6.0], "range": [8.6, 7.2, 6.1], "range_without_RPBE": [3.7, 3.2, 2.6]}}, "in_rev-vdW-DF2": {"bonded": "B to 3 Mo; H to 1 Mo (×2); F to 1 Mo", "bonds_to_the_slab_Å": {"B1–Mo(s)": [2.3, 2.31, 2.47], "H2–Mo(s)": [1.93], "H3–Mo(s)": [1.91], "F4–Mo(s)": [2.5]}, "own_bonds_Å": {"B1–H2": 1.3, "B1–H3": 1.31, "B1–F4": 1.41}, "bader_charge_e": -0.72, "bader_charges_e": {"B1": 1.14, "H2": -0.53, "H3": -0.5, "F4": -0.83}, "work_function_eV": {"clean": 4.84, "with_it": 4.86}, "d_band_centre_of_the_bonded_atoms_when_clean_eV": -0.21, "largest_move_of_a_slab_atom_Å": 0.1, "wavenumbers_cm-1": "81 143 237 373 436 634 826 977 1241 1384 1739 1835", "poses_and_their_eV_above_it_on_the_structures_mesh": [["B to 3 Mo; H to 1 Mo (×2)", -0.04], ["B to 3 Mo; H to 1 Mo (×2); F to 1 Mo", 0.0]], "structure_Å": "B1 0.00 0.00 1.69; H2 1.11 0.63 1.96; H3 -1.04 0.76 1.93; F4 -0.11 -1.18 2.44; Mo(s) -0.36 -1.80 0.04; Mo(s) -1.37 0.85 0.05; Mo(s) 1.46 0.76 0.06"}, "run_times": ["a search for a fragment's poses with the learned potential PET-MAD (68 atoms): 134 s on 16 vCPUs (Intel Xeon).", "relaxations with a learned potential, and not DFT (68 atoms): 6 s on one shared H100.", "rev-vdW-DF2 relaxation of a slab, 5 runs (64 to 68 atoms): 29 to 443 s each on 16 vCPUs (AMD EPYC, Intel Xeon).", "rev-vdW-DF2 single point on a slab, with a search for lower electronic states, 4 runs (64 to 68 atoms): 19 to 289 s each on 16 vCPUs (AMD EPYC).", "r²SCAN+rVV10 single point on a slab, with a search for lower electronic states, 2 runs (64 to 68 atoms): 123 to 480 s each on 16 vCPUs (AMD EPYC, Intel Xeon).", "optB88-vdW single point on a slab, with a search for lower electronic states, 2 runs (64 to 68 atoms): 37 to 51 s each on 16 vCPUs (AMD EPYC).", "RPBE single point on a slab, with a search for lower electronic states, 2 runs (64 to 68 atoms): 32 to 52 s each on 16 vCPUs (AMD EPYC, Intel Xeon).", "rev-vdW-DF2 force constants of an adsorbate by finite differences in the DFT code (68 atoms): 431 s on 16 vCPUs (Intel Xeon)."]}